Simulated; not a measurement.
{"formula": "Na2MgSi5O12", "space_group": "P2/c", "property": "Bader charges", "method": {"name": "r²SCAN, with Bader's analysis of the density", "program": "our DFT code", "known_error": "In our tests on over 100 crystals, our DFT code's and VASP's mean charges of an element differed by 0.01 e in the median, and by about 0.3 e at most, in perchlorates, where our DFT code's match a calculation with all the electrons."}, "notes": ["A Bader charge is not an oxidation state: in a salt it's usually smaller, and in an alloy it also counts how the atoms share the space.", "Our own script averages the atoms' charges, and gives any maximum of the density on a bond between two like atoms of a non-metal or metalloid to those atoms.", "The remaining notes are on the crystal's structure and ground state.", "The gap in r²SCAN is typically 20 to 30% too narrow, by our tests."], "structure": {"cell": {"a": 5.272, "b": 8.629, "c": 9.236, "beta": 104.62}, "sites": [["Na", "2e", 0, 0.052, 0.25], ["Na", "2f", 0.5, 0.4571, 0.25], ["Mg", "2e", 0, 0.6553, 0.25], ["Si", "2f", 0.5, 0.8469, 0.25], ["Si", "4g", 0.1989, 0.3351, 0.4628], ["Si", "4g", 0.3182, 0.1515, 0.0448], ["O", "4g", 0.0854, 0.2472, 0.0924], ["O", "4g", 0.1929, 0.4942, 0.9018], ["O", "4g", 0.2606, 0.1558, 0.8621], ["O", "4g", 0.3004, 0.307, 0.6439], ["O", "4g", 0.3168, 0.0151, 0.6243], ["O", "4g", 0.3994, 0.2336, 0.3872]], "relaxed_in": "r²SCAN", "starting_structure": "a measured one from the Crystallography Open Database"}, "values": {"mean_charges_e": {"Na": 0.89, "Mg": 1.77, "Si": 3.34, "O": -1.69}, "mean_basin_volumes_Å3": {"Na": 7.7, "Mg": 4.7, "Si": 2.7, "O": 14.1}}, "ground_state": {"method": "r²SCAN", "program": "our DFT code", "energy_above_hull_meV_per_atom": 13, "magnetic_order": "none"}, "run_times": {"this_property": ["Our DFT code, r²SCAN single point with Bader charges (40 atoms, 112 k-points): 25 s on 16 vCPUs (AMD EPYC)."]}}